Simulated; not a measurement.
{"formula": "Pt7CuBi2Sb2", "space_group": "I4/mmm", "property": "plasma frequency and Fermi velocity", "method": {"name": "r²SCAN", "program": "The DFT code and BoltzTraP2 26.3.1", "known_error": "In our tests on 28 metals, its plasma frequencies missed the measured ones by 13% in the median and were mostly too high, most of all in the magnets Fe and FeSn, at 1.7 and 2.6 times the measured."}, "notes": ["BoltzTraP2 interpolated the bands from 4000 irreducible k-points. The sums over the Fermi surface are at 300 K, without spin–orbit coupling. The plasma frequency is Drude's, unscreened. All electrons are taken to have one mean free path λ, which isn't calculated. Correlations that make electrons heavier are left out."], "structure": {"cell": {"a": 3.964, "c": 31.495}, "sites": [["Pt", "2a", 0, 0, 0], ["Pt", "4e", 0, 0, 0.1986], ["Pt", "8g", 0, 0.5, 0.0612], ["Cu", "2b", 0, 0, 0.5], ["Bi", "4e", 0, 0, 0.2871], ["Sb", "4e", 0, 0, 0.1158]], "relaxed_in": "r²SCAN", "starting_structure": "a calculated one from the Alexandria database"}, "values": {"plasma_frequency_eV": 4.29, "rms_fermi_velocity_1e5_m_per_s": 4.83, "resistivity_times_mean_free_path_1e-16_ohm_m2": 14.9, "lowest_plasma_frequency_eV": 2.98, "highest_plasma_frequency_eV": 4.81, "resistivity_times_mean_free_path_along_best_axis_1e-16_ohm_m2": 12.2, "resistivity_times_mean_free_path_along_worst_axis_1e-16_ohm_m2": 26.7}, "ground_state": {"method": "r²SCAN", "program": "dft", "energy_above_hull_meV_per_atom": 33, "magnetic_order": "none"}, "notes_on_the_results": {"notes": ["The plasma frequency is 4.81 eV in the ab plane and 2.98 along c, with a root mean square of 4.29. On their own k-mesh, these sums have 0.62 states per eV and atom at the Fermi level.", "The resistivity times λ is 12.2 × 10⁻¹⁶ Ω m² in the ab plane and 26.7 along c, with a harmonic mean of 14.9."]}, "run_times": {"this_property": ["r²SCAN single point with band energies (12 atoms, 200 k-points, bands at 40 k-points): 43 s on 4 vCPUs (Intel Xeon).", "r²SCAN single point with band energies, 15 runs (12 atoms, 200 k-points): from 14 s (bands at 119 k-points) to 68 s (bands at 800 k-points) on 16 vCPUs, summing to 8.6 min.", "BoltzTraP2, band interpolation and Boltzmann transport, 5 runs (12 atoms): from 6 s (9 bands, 40 irreducible k-points) to 28 s (10 bands, 1,419 irreducible k-points) on 4 vCPUs (AMD EPYC), summing to 64 s.", "BoltzTraP2, band interpolation and Boltzmann transport (12 atoms, 10 bands, 4,000 irreducible k-points): 94 s on 32 vCPUs (AMD EPYC).", "Together these used 3.2 vCPU-hours."]}}